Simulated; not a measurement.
{"formula": "NiCrAsO6", "space_group": "P4_2nm", "property": "plasma frequency and Fermi velocity", "method": {"name": "r²SCAN+U (U = 2.4 eV on Ni and 1 eV on Cr)", "program": "The DFT code and BoltzTraP2 26.3.1", "known_error": "In our tests on 28 metals, its plasma frequencies missed the measured ones by 13% in the median and were mostly too high, most of all in the magnets Fe and FeSn, at 1.7 and 2.6 times the measured."}, "notes": ["BoltzTraP2 interpolated the bands from 312 irreducible k-points. The sums over the Fermi surface are at 300 K, without spin–orbit coupling. The plasma frequency is Drude's, unscreened. All electrons are taken to have one mean free path λ, which isn't calculated. Correlations that make electrons heavier are left out.", "These figures depend on the U, and this method can leave a real Mott insulator metallic.", "These are the figures of the magnetic order that is given, and can change much with that order.", "The remaining notes are on the crystal's structure and ground state.", "r²SCAN+U can choose the wrong magnetic order, or give one to a crystal that really has none."], "caution": "Some of these results are doubtful; see the notes after them.", "structure": {"cell": {"a": 4.389, "c": 8.723}, "sites": [["Ni", "2a", 0, 0, 0], ["Cr", "2a", 0, 0, 0.3324], ["As", "2a", 0, 0, 0.6658], ["O", "4c", 0.1875, 0.1875, 0.5032], ["O", "4c", 0.1988, 0.1988, 0.8233], ["O", "4c", 0.2074, 0.2074, 0.171]], "relaxed_in": "r²SCAN+U (U = 2.4 eV on Ni and 1 eV on Cr)", "starting_structure": "a calculated one from the Alexandria database"}, "values": {"plasma_frequency_eV": 0.54, "rms_fermi_velocity_1e5_m_per_s": 1.05, "resistivity_times_mean_free_path_1e-16_ohm_m2": 203, "lowest_plasma_frequency_eV": 0.32, "highest_plasma_frequency_eV": 0.62, "resistivity_times_mean_free_path_along_best_axis_1e-16_ohm_m2": 159, "resistivity_times_mean_free_path_along_worst_axis_1e-16_ohm_m2": 467, "spin_polarisation_of_current_percent": 100}, "ground_state": {"method": "r²SCAN+U", "program": "dft", "energy_above_hull_meV_per_atom": 110, "magnetic_order": "ferromagnetic"}, "notes_on_the_results": {"notes": ["The plasma frequency is 0.62 eV in the ab plane and 0.32 along c, with a root mean square of 0.54.", "The resistivity times λ is 159 × 10⁻¹⁶ Ω m² in the ab plane and 467 along c, with a harmonic mean of 203.", "The mean plasma frequency is 0.54 eV for the majority spin and 0.00 eV for the minority spin, which add in squares. In these sums the two spins have 0.09 and 0.00 states per eV and atom. With one relaxation time, the current's spin polarisation is 100%, in favour of the majority spin.", "In this method it has few carriers, whose number rests on a slight overlap of the bands, so these figures are only rough.", "The remaining notes are on the crystal's structure and ground state.", "The crystal comes out as a metal with its U, which suits insulators: a U favours moments, and an order of charges or orbitals that would open a gap can be missed."]}, "run_times": {"this_property": ["r²SCAN+U single point with band energies, 5 runs (18 atoms, 512 k-points, spin-polarised): from 30 s (bands at 126 k-points) to 3.0 min (bands at 312 k-points) on 16 vCPUs, summing to 8.4 min.", "BoltzTraP2, band interpolation and Boltzmann transport, 3 runs (18 atoms, 9 bands): from 5 s (56 irreducible k-points) to 6 s (126 irreducible k-points) on 4 vCPUs (Intel Xeon), summing to 16 s.", "Together these used 2.3 vCPU-hours."]}}